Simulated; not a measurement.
{"formula": "FeNi2Ir", "space_group": "P4/mmm", "property": "optical response and colour of a metal", "method": {"name": "r²SCAN", "program": "dft", "known_error": "In our tests on 21 metals, its reflectance near 633 nm missed the measured one by 4 percentage points in the median, but by 19 to 28 in copper, TiN and AuAl₂, and in an earlier test by 38 in VN."}, "notes": ["The spectrum is that of independent particles, without local fields or spin–orbit coupling. The free electrons' damping isn't calculated, but taken as 0.1 eV. The transitions between bands are smeared by 0.1 eV, and their lifetimes, which would smooth peaks and dips, are left out.", "A reflectance is a flat surface's at normal incidence, and the colour is that of its mirror reflection in daylight. They and ε are means over polarisations. The film is free-standing and has that mean ε, and the sunlight is AM1.5G. The sphere is far smaller than the wavelength, and a value for a range is a mean over photon energy.", "These are the figures of the magnetic order that is given, and can change much with that order. The plasma energy and colour can be far off if the moments are false.", "The lowest plasmon is taken as the first energy at which ε₁ rises through zero with an ε₂ under 2, or under 5 if that zero is sharp. The strongest peak of energy loss can lie far higher. Over 8 eV ε₁ often grazes zero, so the plasmon can be many eV wide, and another zero could have counted. Its energy hasn't been tested against measurement.", "The remaining notes are on the crystal's structure and ground state.", "r²SCAN puts the magnetic metals Cr, Fe and Co too low in energy beside many of their compounds, so one that has been made can seem unstable, most of all where that element is among its competing phases.", "r²SCAN can give a metal moments that are too large, or that the real one lacks, and can choose the wrong order."], "structure": {"cell": {"a": 3.606, "c": 3.689}, "sites": [["Fe", "1a", 0, 0, 0], ["Ni", "2e", 0, 0.5, 0.5], ["Ir", "1c", 0.5, 0.5, 0]], "relaxed_in": "r²SCAN", "starting_structure": "a calculated one from the Alexandria database"}, "values": {"unscreened_plasma_energy_of_free_electrons_eV": 5.66, "least_unscreened_plasma_energy_over_polarisations_eV": 5.55, "polarisation_of_plasmon_and_onset": "none, as they are those of the mean ε", "lowest_plasmon_eV": 23.91, "interband_onset_eV": null, "reflectance_percent": {"450 nm": 64, "550 nm": 67, "633 nm": 66, "650 nm": 66}, "permittivity_at_633_nm": {"ε1": -7.2, "ε2": 36}, "interband_ε2": {"0.5 eV": 47, "0.75 eV": 41, "1 eV": 53, "1.25 eV": 40, "1.5 eV": 40, "2 eV": 35, "3 eV": 18, "5 eV": 5.5}, "plasmonic_quality_−ε1/ε2_at_633_nm": 0.2, "colour_CIELAB": {"L*": 85, "a*": -1, "b*": 2, "C*": 2}, "sunlight_absorbed_by_an_opaque_piece_percent": 32, "daylight_through_a_10_nm_film_percent": 13, "width_of_hyperbolic_range_eV": 0.0, "absorption_of_a_small_sphere_in_water_um2_per_um3": {"400 to 700 nm": 10, "700 to 1350 nm": 3.4}, "mean_interband_ε2_from_800_to_2500_nm": 44}, "ground_state": {"method": "r²SCAN", "program": "dft", "energy_above_hull_meV_per_atom": 9, "magnetic_order": "ferromagnetic"}, "notes_on_the_results": {"notes": ["The free electrons' plasma energy is 5.66 eV (5.5 across c and 5.9 along c). The mean ε₁ first rises through zero at 9.78 eV, but with an ε₂ of 2.8 that is too damped to count as a plasmon. With such a loss a zero counts only if its width is under a fifth of its energy, and this one's width is more than that energy. The lowest zero that is sharp, or has little loss, is the plasmon at 23.91 eV.", "Up to 8 eV, the mean ε₂ of the transitions between bands has a local peak of 55 at 1.0 eV. It is already over 1 at 0.3 eV, the lowest energy that is looked at, so no onset is given. A clear window, in which it stays under 1 just above the plasmon, is looked for only where the plasmon lies under 5 eV.", "The absorption of a small sphere of it in water has no strong, clear peak between 0.5 and 5 eV, but rises to 95 μm² per μm³ by 5 eV. The sphere's plasmon needs ε₁ near −3.5 and a small ε₂.", "From 1.15 eV to 1.83 eV, ε₁ is negative for one polarisation and positive for another, and that is the widest of several such stretches. But to count as hyperbolic it has to be larger in size than ε₂ in both, and no such range is 0.05 eV wide. Within that stretch it comes nearest at 1.51 eV, where ε is −9.8 + 43i across c and 8.4 + 38i along c."]}, "run_times": {"this_property": ["r²SCAN single point with independent-particle optics (4 atoms, 4,212 k-points, 1,053-point k-mesh for the optics, 76 bands, k·p interpolation between the k-points, spin-polarised): 1.7 min on 4 vCPUs (AMD EPYC)."]}}